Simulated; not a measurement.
{"formula": "CaGa2O(BO3)2", "space_group": "R32", "property": "refractive index and optical absorption", "method": {"name": "r²SCAN by independent particles, moved to HSE06's gap, without excitons, local fields, phonons or spin–orbit coupling", "program": "dft", "known_error": "In our tests on 54 crystals with direct gaps over 1.2 eV, it missed the refractive index measured below the gap by 3% on average, while Abbe numbers were about a quarter too high, and absorption near the edge was often only half the measured."}, "notes": ["The remaining notes are on the crystal's structure and ground state.", "The gap in r²SCAN is typically 20 to 30% too narrow, by our tests."], "structure": {"cell": {"a": 4.85, "c": 24.282}, "sites": [["Ca", "3a", 0, 0, 0], ["Ga", "6c", 0, 0, 0.4282], ["B", "6c", 0, 0, 0.2688], ["O", "3b", 0, 0, 0.5], ["O", "18f", 0.0198, 0.2923, 0.2708]], "relaxed_in": "r²SCAN", "starting_structure": "a calculated one, made by putting other elements into a structure from the Materials Project or the Crystallography Open Database and relaxing it with the learned potential PET-OMat"}, "values": {"refractive_index_at_long_wavelengths": 1.58, "electronic_permittivity": 2.49, "refractive_index_at_589_nm": 1.59, "refractive_index_at_589_nm_by_polarisation": {"across c": 1.6, "along c": 1.58}, "birefringence_at_long_wavelengths": 0.025, "birefringence_at_589_nm": 0.026, "abbe_number": 60, "onset_of_direct_absorption_at_1_per_μm_eV": 5.85, "onset_above_band_gap_eV": 0.09, "onset_of_direct_absorption_at_10_per_μm_eV": 7.32, "direct_absorption_at_589_nm_per_μm": 0, "efficiency_of_an_ideal_solar_cell_0.5_μm_thick_by_direct_absorption_percent": 0.0}, "ground_state": {"method": "r²SCAN", "program": "dft", "energy_above_hull_meV_per_atom": 47, "magnetic_order": "none"}, "notes_on_the_results": {"notes": ["Every transition is moved up by 1.20 eV, which makes the least direct gap 5.80 eV, as in HSE06. The band gap in HSE06 is 5.76 eV, and without phonons nothing is absorbed between the two.", "The transition across r²SCAN's least direct gap, at Γ, is allowed: its Kane energy 2|p|²/m is 1.02 eV, as a mean over polarisations (1.5 across c and 0.00 along c). That is summed over the 2 transitions within about 0.03 eV of the lowest.", "Some polarisation reaches 1 per μm at 5.82 eV, and at 7.28 eV all of them do, a spread of 1.46 eV. By axis, it is first reached at 5.82 eV across c and 7.28 eV along c.", "Up to 13 eV, the mean ε₂, smoothed, has peaks of 1.4 at 8.4 eV, 1.6 at 9.0 eV, 3.3 at 10.4 eV and 2.6 at 12.2 eV.", "The onsets share the error of HSE06's gap. In our tests on crystals other than halides to which it gave 4 to 6 eV, HSE06 missed 14 measured band gaps by 0.4 eV on average, nearly always too narrow, and 28 edges of absorption by as much, either way."]}, "run_times": {"this_property": ["HSE06 single point (12 atoms, 32 k-points): 9 s on 16 vCPUs (AMD EPYC).", "r²SCAN single point with independent-particle optics, 2 runs (12 atoms, 108 k-points): 12 s (1 k-point for the optics, 28 empty bands) and 5.4 min (42 empty bands) on 4 vCPUs (AMD EPYC).", "Together these used 25 vCPU-minutes."]}}